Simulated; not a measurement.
{"formula": "ScZr2Al6", "space_group": "P6/mmm", "property": "relaxed structure and formation energy", "method": {"name": "r²SCAN", "program": "dft", "known_error": "On alloys and other crystals with few anions or none in our tests, it missed measured formation enthalpies by 0.05 eV per atom and volumes by 1.5% on average. Its competing phases and elements may have used any of our builds. Put on one zero, their energies agreed within 0.13 meV per atom in nine of ten, but about one magnetic run in fifty ended in another state."}, "notes": ["A learned potential took the relaxation's first steps, and DFT finished it. No distortion of lower symmetry was looked for, except any that an order of spins or orbitals brings, so the crystal may be unstable against one.", "The hull is built from a list of measured and predicted phases of these elements, in the same method. Most of those were relaxed by a learned potential and then loosely by DFT, which in a few left the potential's cell as it was.", "In our tests the cohesive energies of 22 transition metals missed by 0.4 eV per atom on average, and a compound carries its elements' errors in proportion.", "The states at the Fermi level are averaged over about 0.1 eV.", "The formation energy is relative to hcp Sc (ferromagnetic in r²SCAN, unlike the real metal; the moments lower that metal by about 40 meV per Sc atom), ω-Zr (lower in r²SCAN than its usual form) and fcc Al.", "Our list of phases has no other structure of this formula, so none was compared."], "values": {"formation_energy_eV_per_atom": -0.502, "energy_above_hull_meV_per_atom": 80, "cohesive_energy_eV_per_atom": 4.61, "band_gap_eV": 0.0, "states_at_fermi_level_per_eV_per_atom": 0.34, "unenhanced_sommerfeld_coefficient_mJ_per_K2_per_mol_of_atoms": 0.79, "density_g_per_cm3": 3.99, "volume_Å3_per_atom": 18.02, "magnetic_order": "none", "dimensions_of_bonding": 3, "is_polar": false, "nearest_neighbours_Å": {"Al–Al": 2.55, "Sc–Al": 3.01, "Zr–Al": 3.01}, "neighbours": {"Sc": "12 Al at 3.01 Å and 2 Sc at 3.19 Å", "Zr": "12 Al at 3.01 Å and 2 Zr at 3.19 Å", "Al": "5 Al (2 at 2.55, 1 at 2.56 and 2 at 3.19 Å), 2 Sc at 3.01 Å and 4 Zr at 3.01 Å"}, "lowest_mixture_of_other_formulas": [{"formula": "ZrAl2", "space_group": "P6_3/mmc", "share_of_atoms": 0.556, "formation_energy_eV_per_atom": -0.607, "structure_is_from": "the Materials Project"}, {"formula": "Sc3ZrAl8", "space_group": "R3m", "share_of_atoms": 0.444, "formation_energy_eV_per_atom": -0.55, "structure_is_from": "Alexandria"}], "energy_above_that_mixture_meV_per_atom": 80}, "structure": {"cell": {"a": 7.666, "c": 3.186}, "sites": [["Sc", "1a", 0, 0, 0], ["Zr", "2c", "1/3", "2/3", 0], ["Al", "6k", 0.3328, 0, 0.5]], "relaxed_in": "r²SCAN", "before_relaxation": {"source": "a calculated one from the Alexandria database", "space_group": "P6/mmm", "cell": {"a": 7.728, "c": 3.166}, "sites": [["Sc", "1a", 0, 0, 0], ["Zr", "2c", "1/3", "2/3", 0], ["Al", "6k", 0.3327, 0, 0.5]]}}, "notes_on_the_results": {"notes": ["No lower state came from starting with parallel spins."]}, "run_times": {"relaxation_and_ground_state": ["The learned potential PET-MAD, first guess at the structure, which DFT may not use (9 atoms): 10 s on 4 vCPUs (Intel Xeon).", "r²SCAN single point, 5 runs (9 atoms): from 7 s (275 k-points, light settings) to 10 s (275 k-points, spin-polarised, light settings) on 4 vCPUs (AMD EPYC), summing to 45 s.", "r²SCAN relaxation (9 atoms, 300 k-points, 6 steps): 16 s on 4 vCPUs (AMD EPYC).", "r²SCAN relaxation (9 atoms, 735 k-points, 4 steps): 9 s on 16 vCPUs (Intel Xeon).", "r²SCAN single point with band energies (9 atoms, 300 k-points, bands at 152 k-points): 5 s on 16 vCPUs (AMD EPYC).", "Together these used 8.5 vCPU-minutes."]}}